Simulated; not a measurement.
{"formula": "La2Rh2AsPO2", "space_group": "P4mm", "property": "electric field gradients and quadrupole couplings", "method": {"name": "r²SCAN", "program": "dft", "known_error": "In our tests on 74 crystals, none a known magnet or with a U, 83 quadrupole couplings lay typically 10% from the measured ones, but small ones can be far off, and in four salts with nearly degenerate d orbitals Fe's Mössbauer splittings were mostly 1.6 to 3 times too large."}, "notes": ["The gradients are for atoms at rest. Vzz is the tensor's principal value of largest size. A coupling is the size of eQVzz/h, for the isotope's tabulated quadrupole moment Q (Stone, IAEA, INDC(NDS)-0833, 2021). A site's number counts its element's sites in the structure's order.", "The gradients are those of the magnetic state, whose order, uneven filling of the orbitals or slight distortion can give a site a gradient or an asymmetry that the structure's symmetry forbids. Where it makes a site's atoms differ, the largest is given. An NQR line leaves out the hyperfine field of that order, which would split it."], "caution": "The crystal's structure or ground state is in some doubt; see the notes after the results.", "values": {"sites": {"La1": {"Vzz_1e21_V_per_m2": 3.58, "asymmetry": 0.0, "isotope": "139La", "quadrupole_coupling_size_MHz": 17.8, "highest_NQR_line_MHz": 3.82}, "La2": {"Vzz_1e21_V_per_m2": 5.73, "asymmetry": 0.0, "isotope": "139La", "quadrupole_coupling_size_MHz": 28.6, "highest_NQR_line_MHz": 6.12}, "Rh": {"Vzz_1e21_V_per_m2": 1.19, "asymmetry": 0.61}, "As": {"Vzz_1e21_V_per_m2": -3.46, "asymmetry": 0.0, "Vzz_axis": "along c", "isotope": "75As", "quadrupole_coupling_size_MHz": 26.0, "highest_NQR_line_MHz": 13.0}, "P": {"Vzz_1e21_V_per_m2": -2.36, "asymmetry": 0.0}, "O": {"Vzz_1e21_V_per_m2": 0.96, "asymmetry": 0.07, "isotope": "17O", "quadrupole_coupling_size_MHz": 0.592, "highest_NQR_line_MHz": 0.177}}}, "structure": {"cell": {"a": 4.08, "c": 8.586}, "sites": [["La", "1a", 0, 0, 0], ["La", "1b", 0.5, 0.5, 0.284], ["Rh", "2c", 0.5, 0, 0.6535], ["As", "1a", 0, 0, 0.4927], ["P", "1b", 0.5, 0.5, 0.785], ["O", "2c", 0.5, 0, 0.1424]], "relaxed_in": "r²SCAN", "starting_structure": "a calculated one from the Open Quantum Materials Database"}, "ground_state": {"method": "r²SCAN", "program": "dft", "energy_above_hull_meV_per_atom": 0, "magnetic_order": "ferromagnetic", "kind_of_order_is_decided_in_this_method": false}, "notes_on_the_results": {"notes": ["By Löwdin's projections, As's p orbital along the axis of Vzz holds 1.22 electrons, and the two across it 1.21 each on average. These counts move charge from anions to cations, so they compare only between sites with like neighbours, and to about 0.03 electron. In our tests an imbalance of under 0.2 electron followed the gradient poorly.", "At La1, La2, Rh, P and O, a coarser mesh of k-points may change the gradient by up to a quarter, or by 0.04 × 10²¹ V/m² where it is small.", "The remaining notes are on the crystal's structure and ground state.", "The magnetic order is undecided, since the lowest states are too close to rank with confidence. DFT often gives a metal weak moments that the real one lacks, so this one's may not be real."]}, "run_times": {"this_property": ["r²SCAN single point with electric field gradients, 2 runs (8 atoms, spin-polarised): 48 s (1,210 k-points) and 70 s (2,744 k-points) on 16 vCPUs (AMD EPYC).", "r²SCAN single point (8 atoms, 576 k-points, spin-polarised): 1.7 min on 4 vCPUs (AMD EPYC).", "Together these used 38 vCPU-minutes."]}}